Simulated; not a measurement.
{"formula": "KNa2AgBr4", "space_group": "Cmcm", "property": "effective masses", "method": {"name": "r²SCAN+rVV10 without spin–orbit coupling or phonons, as the bare bands' conductivity masses, averaged over each edge's carriers at 300 K", "program": "The DFT code and BoltzTraP2 26.3.1", "known_error": "In our tests against HSE06 with spin–orbit coupling, r²SCAN's mean masses were 8% off for the electrons of 12 semiconductors and 13% off for the holes of nine, which were mostly too light."}, "notes": ["A carrier's mass is the harmonic mean over directions.", "The distance to the next band is the least at one k-point, among the states within 0.1 eV of the edge.", "The remaining notes are on the crystal's structure and ground state.", "r²SCAN+rVV10 puts Cu's and Ag's filled d levels too high, so such a compound's gap is typically 1 to 2 eV too narrow, and can close."], "values": {"electron_mass_mₑ": 0.39, "electron_masses_by_direction_mₑ": {"along a": 0.35, "along c": 0.41, "along b": 0.42}, "electron_density_of_states_mass_mₑ": 0.38, "effective_density_of_conduction_states_at_300_K_per_cm3": 5.9e+18, "conduction_bottom_at": "Γ", "distance_to_the_next_conduction_band_eV": 0.6, "hole_mass_mₑ": 2.5, "hole_masses_by_direction_mₑ": {"along c": 1.5, "along a": 2.0, "along b": 14}, "hole_density_of_states_mass_mₑ": 4.2, "effective_density_of_valence_states_at_300_K_per_cm3": 2.2e+20, "valence_top_at": "Γ", "distance_to_the_next_valence_band_eV": 0.0}, "structure": {"cell": {"a": 4.307, "b": 14.405, "c": 14.69}, "sites": [["K", "4c", 0, 0.132, 0.25], ["Na", "8f", 0, 0.3754, 0.0536], ["Ag", "4c", 0, 0.8564, 0.25], ["Br", "4a", 0, 0, 0], ["Br", "4c", 0, 0.464, 0.25], ["Br", "8f", 0, 0.263, 0.6119]], "relaxed_in": "r²SCAN+rVV10", "starting_structure": "a calculated one from the Alexandria database"}, "ground_state": {"method": "r²SCAN+rVV10", "program": "dft", "energy_above_hull_meV_per_atom": 37, "magnetic_order": "none"}, "run_times": {"this_property": ["r²SCAN+rVV10 single point with band energies, 6 runs (16 atoms, 24 k-points): from 11 s (bands at 40 k-points) to 42 s (bands at 320 k-points) on 16 vCPUs (Intel Xeon), summing to 2.6 min.", "BoltzTraP2, band interpolation and Boltzmann transport (16 atoms, 8 bands, 536 irreducible k-points): 29 s on 4 vCPUs (AMD EPYC).", "Together these used 43 vCPU-minutes."]}}